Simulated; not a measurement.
{"series": "The ions of MoF₂₋ₙ(OH)ₙ, in the gas", "what_changes": "the number of F ligands that OH replaces, n", "about": "These values are gathered from the members' own records, and the series may have further members that aren't given here. A pair of members is compared in the methods that have both. The methods disagree on it if two put it in opposite orders, each by more than any stated margin, and it's otherwise too close to tell if one is within that margin. Signs are counted likewise. A percentage is null where the mean size is within the margin. Agreement between methods doesn't show that they're right.", "quantities": [{"quantity": "the vertical ionisation energy, in eV", "methods_and_checks": ["Single points in PySCF, in a triple-zeta basis with diffuse functions (quadruple zeta for CCSD(T)), on ωB97X-D3(BJ) structures, with a shared spin–orbit shift and, unless the value is vertical, zero-point energy. A member may never have been made. The check that follows covers only the members that are marked as within it. On 24 measured vertical ionisation energies of transition metals' compounds (d⁰ and d¹⁰ halides and oxides, metallocenes and two carbonyls), ωB97M-V is off by a mean of 0.22 eV (2.3%), which passes the limit of 5% that was set beforehand, as do its trends."], "members": [{"member": "MoF2", "ωB97M-V": 8.83, "PBE0-D3(BJ)": 8.97, "r²SCAN-D4": 9.04, "B2GP-PLYP-D3(BJ)": 8.9, "CCSD(T)": 8.99}, {"member": "MoF(OH)", "ωB97M-V": 8.25, "PBE0-D3(BJ)": 8.36, "r²SCAN-D4": 8.34, "B2GP-PLYP-D3(BJ)": 8.3, "CCSD(T)": 8.39}, {"member": "Mo(OH)2", "ωB97M-V": 7.82, "PBE0-D3(BJ)": 7.92, "r²SCAN-D4": 7.99, "B2GP-PLYP-D3(BJ)": 7.87, "CCSD(T)": 7.98}], "agreement": {"margin": 0.05, "all methods": {"on_each_member's_sign": {"agree": 3, "disagree": 0}, "on_each_pair's_order": {"agree": 3, "disagree": 0}}, "PBE0-D3(BJ) against ωB97M-V": {"on_each_member's_sign": {"agree": 3, "disagree": 0}, "on_each_pair's_order": {"agree": 3, "disagree": 0}, "mean_difference": 0.117, "mean_absolute_difference_as_percent_of_the_mean_size": 1.4, "mean_absolute_difference_in_changes_between_members_as_percent_of_their_mean_size": 4.0}, "r²SCAN-D4 against ωB97M-V": {"on_each_member's_sign": {"agree": 3, "disagree": 0}, "on_each_pair's_order": {"agree": 3, "disagree": 0}, "mean_difference": 0.157, "mean_absolute_difference_as_percent_of_the_mean_size": 1.9, "mean_absolute_difference_in_changes_between_members_as_percent_of_their_mean_size": 11.9}, "B2GP-PLYP-D3(BJ) against ωB97M-V": {"on_each_member's_sign": {"agree": 3, "disagree": 0}, "on_each_pair's_order": {"agree": 3, "disagree": 0}, "mean_difference": 0.0567, "mean_absolute_difference_as_percent_of_the_mean_size": 0.7, "mean_absolute_difference_in_changes_between_members_as_percent_of_their_mean_size": 2.0}, "CCSD(T) against ωB97M-V": {"on_each_member's_sign": {"agree": 3, "disagree": 0}, "on_each_pair's_order": {"agree": 3, "disagree": 0}, "mean_difference": 0.153, "mean_absolute_difference_as_percent_of_the_mean_size": 1.8, "mean_absolute_difference_in_changes_between_members_as_percent_of_their_mean_size": 2.0}}}, {"quantity": "the adiabatic ionisation energy, in eV", "methods_and_checks": ["Single points in PySCF, in a triple-zeta basis with diffuse functions (quadruple zeta for CCSD(T)), on ωB97X-D3(BJ) structures, with a shared spin–orbit shift and, unless the value is vertical, zero-point energy. A member may never have been made. Each ion has the lowest form that any start reached. Other isomers weren't searched for, and may lie lower. The check that follows covers only the members that are marked as within it. On 23 measured adiabatic ionisation energies of transition metals' compounds (small oxides, carbonyls, Cp compounds and three monofluorides), ωB97M-V is off by a mean of 0.22 eV (2.9%), which passes the limit of 5% that was set beforehand, as do its trends."], "members": [{"member": "MoF2", "ωB97M-V": 8.67, "PBE0-D3(BJ)": 8.78, "r²SCAN-D4": 8.89, "B2GP-PLYP-D3(BJ)": 8.75, "CCSD(T)": 8.84}, {"member": "MoF(OH)", "ωB97M-V": 7.86, "PBE0-D3(BJ)": 7.9, "r²SCAN-D4": 7.82, "B2GP-PLYP-D3(BJ)": 7.8, "CCSD(T)": 7.84}, {"member": "Mo(OH)2", "ωB97M-V": 7.06, "PBE0-D3(BJ)": 7.08, "r²SCAN-D4": 7.02, "B2GP-PLYP-D3(BJ)": 6.96, "CCSD(T)": 7.02}], "agreement": {"margin": 0.05, "all methods": {"on_each_member's_sign": {"agree": 3, "disagree": 0}, "on_each_pair's_order": {"agree": 3, "disagree": 0}}, "PBE0-D3(BJ) against ωB97M-V": {"on_each_member's_sign": {"agree": 3, "disagree": 0}, "on_each_pair's_order": {"agree": 3, "disagree": 0}, "mean_difference": 0.0567, "mean_absolute_difference_as_percent_of_the_mean_size": 0.7, "mean_absolute_difference_in_changes_between_members_as_percent_of_their_mean_size": 5.6}, "r²SCAN-D4 against ωB97M-V": {"on_each_member's_sign": {"agree": 3, "disagree": 0}, "on_each_pair's_order": {"agree": 3, "disagree": 0}, "mean_difference": 0.0467, "mean_absolute_difference_as_percent_of_the_mean_size": 1.3, "mean_absolute_difference_in_changes_between_members_as_percent_of_their_mean_size": 16.1}, "B2GP-PLYP-D3(BJ) against ωB97M-V": {"on_each_member's_sign": {"agree": 3, "disagree": 0}, "on_each_pair's_order": {"agree": 3, "disagree": 0}, "mean_difference": -0.0267, "mean_absolute_difference_as_percent_of_the_mean_size": 1.0, "mean_absolute_difference_in_changes_between_members_as_percent_of_their_mean_size": 11.2}, "CCSD(T) against ωB97M-V": {"on_each_member's_sign": {"agree": 3, "disagree": 0}, "on_each_pair's_order": {"agree": 3, "disagree": 0}, "mean_difference": 0.0367, "mean_absolute_difference_as_percent_of_the_mean_size": 1.0, "mean_absolute_difference_in_changes_between_members_as_percent_of_their_mean_size": 13.0}}}, {"quantity": "the adiabatic electron affinity, in eV", "methods_and_checks": ["Single points in PySCF, in a triple-zeta basis with diffuse functions (quadruple zeta for CCSD(T)), on ωB97X-D3(BJ) structures, with a shared spin–orbit shift and, unless the value is vertical, zero-point energy. A member may never have been made. Each ion has the lowest form that any start reached. Other isomers weren't searched for, and may lie lower. The check that follows covers only the members that are marked as within it. On 36 measured adiabatic electron affinities of transition metals' compounds (mostly oxides and carbonyls, with only two halides), ωB97M-V is off by a mean of 0.20 eV (9.8%), which passes the limit of 12% that was set beforehand, as do its trends."], "members": [{"member": "MoF2", "note": "The quartet of MoF2⁻ lies too close to its sextet to be sure of its spin.", "ωB97M-V": 1.29, "PBE0-D3(BJ)": 1.39, "r²SCAN-D4": 1.34, "B2GP-PLYP-D3(BJ)": 1.36, "CCSD(T)": 1.43}, {"member": "MoF(OH)", "note": "The methods disagree on the spin of MoF(OH)⁻: the quartet is lower in ωB97M-V, by up to 0.15 eV. The relaxed MoF(OH)⁻ is taken as the sextet in every method.", "ωB97M-V": 0.87, "PBE0-D3(BJ)": 0.95, "r²SCAN-D4": 0.9, "B2GP-PLYP-D3(BJ)": 0.93, "CCSD(T)": 1.0}, {"member": "Mo(OH)2", "note": "In the reference determinant of B2GP-PLYP-D3(BJ), Mo(OH)2⁻ is a mixture of spins (⟨S²⟩ is 4.06, against 3.75 for a pure quartet), which makes B2GP-PLYP-D3(BJ) less sure.", "ωB97M-V": 0.84, "PBE0-D3(BJ)": 0.59, "r²SCAN-D4": 0.52, "B2GP-PLYP-D3(BJ)": 0.72, "CCSD(T)": 0.87}], "agreement": {"margin": 0.05, "all methods": {"on_each_member's_sign": {"agree": 3, "disagree": 0}, "on_each_pair's_order": {"agree": 2, "disagree": 0, "too_close_to_tell": 1}}, "PBE0-D3(BJ) against ωB97M-V": {"on_each_member's_sign": {"agree": 3, "disagree": 0}, "on_each_pair's_order": {"agree": 2, "disagree": 0, "too_close_to_tell": 1}, "mean_difference": -0.0233, "mean_absolute_difference_as_percent_of_the_mean_size": 14.3, "mean_absolute_difference_in_changes_between_members_as_percent_of_their_mean_size": 77.8}, "r²SCAN-D4 against ωB97M-V": {"on_each_member's_sign": {"agree": 3, "disagree": 0}, "on_each_pair's_order": {"agree": 2, "disagree": 0, "too_close_to_tell": 1}, "mean_difference": -0.08, "mean_absolute_difference_as_percent_of_the_mean_size": 13.3, "mean_absolute_difference_in_changes_between_members_as_percent_of_their_mean_size": 82.2}, "B2GP-PLYP-D3(BJ) against ωB97M-V": {"on_each_member's_sign": {"agree": 3, "disagree": 0}, "on_each_pair's_order": {"agree": 2, "disagree": 0, "too_close_to_tell": 1}, "mean_difference": 0.00333, "mean_absolute_difference_as_percent_of_the_mean_size": 8.3, "mean_absolute_difference_in_changes_between_members_as_percent_of_their_mean_size": 42.2}, "CCSD(T) against ωB97M-V": {"on_each_member's_sign": {"agree": 3, "disagree": 0}, "on_each_pair's_order": {"agree": 2, "disagree": 0, "too_close_to_tell": 1}, "mean_difference": 0.1, "mean_absolute_difference_as_percent_of_the_mean_size": 10.0, "mean_absolute_difference_in_changes_between_members_as_percent_of_their_mean_size": 24.4}}}, {"quantity": "the peak of the total cross section for ionisation by electrons, in Å²", "methods_and_checks": ["The binary-encounter-Bethe (BEB) model, on PySCF's Hartree–Fock orbitals with its threshold moved to DFT's ionisation energy, or on G₀W₀'s levels from ωB97X-D3(BJ). Both have core potentials beyond Ne. On 1 measured peak cross section of a transition metal's compound, BEB on Hartree–Fock's levels is off by 0.30 Å² (2.0%), but that is too few to judge."], "members": [{"member": "MoF2", "BEB on Hartree–Fock's levels": 6.38, "BEB on G₀W₀'s levels": 7.78}, {"member": "MoF(OH)", "BEB on Hartree–Fock's levels": 7.41, "BEB on G₀W₀'s levels": 8.96}, {"member": "Mo(OH)2", "BEB on Hartree–Fock's levels": 8.54, "BEB on G₀W₀'s levels": 10.3}], "agreement": {"BEB on G₀W₀'s levels against BEB on Hartree–Fock's levels": {"on_each_member's_sign": {"agree": 3, "disagree": 0}, "on_each_pair's_order": {"agree": 3, "disagree": 0}, "mean_difference": 1.57, "mean_absolute_difference_as_percent_of_the_mean_size": 21.1, "mean_absolute_difference_in_changes_between_members_as_percent_of_their_mean_size": 16.7}}}, {"quantity": "the mean static electronic polarisability, in Å³", "methods_and_checks": ["ωB97M-V without its VV10 term, in PySCF, with all electrons in x2c-TZVPPall and diffuse functions. The polarisability is the electronic part alone, from the dipole in small static fields. The check that follows covers only the members that are marked as within it. On 16 measured polarisabilities (of hydrides, halides, three metallocenes and OsO4), ωB97M-V is off by a mean of 0.31 Å³ (3.6%), which passes the limit of 6% that was set beforehand, as do its trends."], "members": [{"member": "MoF2", "ωB97M-V": 6.54}, {"member": "MoF(OH)", "ωB97M-V": 7.54}, {"member": "Mo(OH)2", "ωB97M-V": 8.55}]}]}